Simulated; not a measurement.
{"formula": "LaCuOS", "space_group": "P4/nmm", "property": "phonon spectrum", "method": {"name": "harmonic phonons by finite displacements in r²SCAN", "program": "The DFT code for the forces and phonopy 4.13 for the interpolation, with our own scripts for the force constants and sums", "known_error": "In our tests of r²SCAN on insulators without moments, the highest optical frequency at Γ, without any longitudinal shift, was typically 1.3% from the measured one (91 crystals) and the entropy at 298 K 1.2% (62), with nine in ten within about 6 and 4%, but one soft polar mode was 30% too low."}, "notes": ["The force constants are from frozen waves at 7 distinct wavevectors, on a superlattice that is at least 11 Å across.", "The LO–TO splitting is from Born charges and ε∞ found by perturbation theory with r²SCAN.", "The optical frequencies at Γ are without the shift of the longitudinal modes.", "The sums over the modes are given whether or not the crystal survives to each temperature, and leave out anharmonicity and thermal expansion.", "An instability between the calculated wavevectors could be missed, as could a weak one to a uniform strain.", "The Debye temperature is that of a Debye spectrum with the same mean frequency, and can lie far from the usual one, which rests on the sound waves.", "The dispersion's lines are in the reciprocal axes of the conventional cell, and run from Γ up to the wave that doubles the primitive cell. A point with * is interpolated, which is least sure for the lowest branches, and can make a real mode imaginary. At ζ = 0 the longitudinal modes have their shift for that direction.", "The remaining notes are on the crystal's structure and ground state.", "r²SCAN puts Cu's and Ag's filled d levels too high, so such a compound's gap is typically 0.6 to 1.1 eV too narrow, and can close."], "values": {"has_imaginary_modes": false, "highest_frequency_cm-1": 561, "optical_frequencies_at_gamma_cm-1": [63, 63, 64, 64, 92, 102, 117, 117, 145, 145, 164, 202, 227, 227, 281, 305, 314, 314, 459, 459, 469], "highest_longitudinal_frequency_at_gamma_cm-1": 561, "frequencies_at_zone_boundary_cm-1": {"Z": [37, 37, 49, 49, 66, 66, 73, 82, 92, 117, 117, 146, 146, 187, 226, 226, 231, 279, 304, 314, 314, 459, 459, 561], "X": [57, 57, 79, 79, 83, 83, 100, 100, 104, 104, 189, 189, 190, 190, 208, 208, 271, 271, 343, 343, 393, 393, 481, 481], "R": [57, 57, 78, 78, 84, 84, 98, 98, 100, 100, 190, 190, 192, 192, 202, 202, 275, 275, 343, 343, 393, 393, 482, 482], "A": [77, 77, 78, 78, 83, 83, 122, 122, 132, 132, 206, 206, 224, 224, 242, 242, 267, 267, 284, 284, 300, 300, 547, 547], "M": [77, 77, 78, 78, 82, 82, 122, 122, 132, 132, 208, 208, 221, 221, 242, 242, 270, 270, 284, 284, 299, 299, 548, 548]}, "dispersion_cm-1": {"(ζ, 0, 0)": {"ζ = 0": [0, 0, 0, 63, 64, 64, 64, 91, 102, 117, 117, 145, 164, 188, 202, 227, 227, 281, 305, 314, 427, 459, 459, 469], "ζ = 1/8*": [27, 27, 51, 64, 66, 69, 70, 91, 97, 116, 133, 150, 167, 195, 199, 225, 235, 278, 306, 320, 435, 437, 455, 480], "ζ = 1/4*": [45, 55, 64, 70, 76, 77, 88, 91, 98, 112, 160, 162, 178, 191, 206, 219, 251, 275, 310, 337, 403, 442, 453, 488], "ζ = 3/8*": [52, 62, 76, 77, 84, 85, 86, 90, 107, 113, 175, 181, 189, 195, 207, 212, 264, 274, 323, 363, 370, 421, 469, 488], "ζ = 1/2": [57, 57, 79, 79, 83, 83, 100, 100, 104, 104, 189, 189, 190, 190, 208, 208, 271, 271, 343, 343, 393, 393, 481, 481]}, "(ζ, ζ, 0)": {"ζ = 0": [0, 0, 0, 63, 64, 64, 64, 91, 102, 117, 117, 145, 164, 188, 202, 227, 227, 281, 305, 314, 427, 459, 459, 469], "ζ = 1/8*": [37, 43, 58, 69, 69, 71, 80, 89, 93, 128, 133, 160, 169, 196, 200, 234, 235, 276, 301, 314, 426, 441, 452, 490], "ζ = 1/4*": [67, 70, 73, 76, 78, 82, 85, 91, 117, 137, 166, 184, 191, 193, 222, 245, 252, 270, 293, 311, 375, 389, 499, 517], "ζ = 3/8*": [75, 76, 78, 80, 80, 80, 104, 112, 129, 137, 196, 203, 207, 213, 238, 246, 265, 268, 287, 304, 321, 326, 535, 540], "ζ = 1/2": [77, 77, 78, 78, 82, 82, 122, 122, 132, 132, 208, 208, 221, 221, 242, 242, 270, 270, 284, 284, 299, 299, 548, 548]}, "(0, 0, ζ)": {"ζ = 0": [0, 0, 0, 63, 63, 64, 64, 91, 107, 117, 117, 145, 145, 202, 217, 227, 227, 281, 305, 314, 314, 459, 459, 561], "ζ = 1/8*": [12, 12, 21, 60, 60, 65, 65, 92, 106, 117, 117, 145, 145, 199, 220, 227, 227, 281, 305, 314, 314, 459, 459, 561], "ζ = 1/4*": [23, 23, 41, 57, 57, 66, 66, 92, 100, 117, 117, 145, 145, 193, 226, 226, 226, 280, 304, 314, 314, 459, 459, 561], "ζ = 3/8*": [32, 32, 52, 52, 60, 66, 66, 91, 92, 117, 117, 146, 146, 188, 226, 226, 230, 280, 304, 314, 314, 459, 459, 561], "ζ = 1/2": [37, 37, 49, 49, 66, 66, 73, 82, 92, 117, 117, 146, 146, 187, 226, 226, 231, 279, 304, 314, 314, 459, 459, 561]}}, "density_of_states": {"bin_width_cm-1": 40, "percent_of_modes": [1, 19, 18, 5, 13, 10, 9, 6, 5, 3, 2, 2, 4, 2]}, "mean_frequency_cm-1": 207, "mean_frequency_by_element_cm-1": {"La": 138, "Cu": 86, "O": 387, "S": 216}, "debye_temperature_of_the_mean_frequency_K": 397, "widest_gap_cm-1": 0, "zero_point_energy_meV_per_atom": 38.5, "vibrational_free_energy_meV_per_atom": {"50 K": 38, "100 K": 34, "200 K": 16, "298 K": -13, "600 K": -140, "1000 K": -368}, "vibrational_entropy_J_per_K_mol_atoms": {"50 K": 4.0, "100 K": 11.3, "200 K": 23.2, "298 K": 31.8, "600 K": 48.2, "1000 K": 60.7}, "isochoric_heat_capacity_J_per_K_mol_atoms": {"50 K": 7.3, "100 K": 14.0, "200 K": 20.2, "298 K": 22.4, "600 K": 24.2, "1000 K": 24.7}, "isochoric_specific_heat_at_298_K_J_per_g_K": 0.358, "mean_on_site_force_constant_N_per_m": {"La": 192, "Cu": 34, "O": 150, "S": 95}, "rms_displacement_along_one_axis_at_298_K_Å": {"La": 0.074, "Cu": 0.143, "O": 0.082, "S": 0.096}, "rms_displacement_along_one_axis_at_0_K_Å": {"La": 0.033, "Cu": 0.059, "O": 0.056, "S": 0.053}, "rms_displacement_by_axis_at_298_K_Å": {"La": {"c": 0.078, "perpendicular to c": 0.071}, "Cu": {"c": 0.131, "perpendicular to c": 0.148}, "O": {"c": 0.094, "perpendicular to c": 0.076}, "S": {"c": 0.097, "perpendicular to c": 0.096}}}, "structure": {"origin_choice": 2, "cell": {"a": 3.98, "c": 8.536}, "sites": [["La", "2c", 0.25, 0.25, 0.3515], ["Cu", "2a", 0.75, 0.25, 0], ["O", "2b", 0.75, 0.25, 0.5], ["S", "2c", 0.25, 0.25, 0.8419]], "relaxed_in": "r²SCAN", "starting_structure": "a measured one from the Crystallography Open Database"}, "ground_state": {"method": "r²SCAN", "program": "dft", "energy_above_hull_meV_per_atom": 0, "magnetic_order": "none"}, "notes_on_the_results": {"notes": ["The zone's boundary is listed only where a wave doubles the cell. The softest mode there has 80% of its kinetic energy on La, and moves the atoms mostly perpendicular to c.", "The spectrum has no gap wider than 6 cm⁻¹."]}, "run_times": {"this_property": ["r²SCAN single point, 9 runs (8 atoms, 256 k-points): 8 to 48 s each on 4 vCPUs (AMD EPYC), summing to 4.2 min.", "r²SCAN single point, 22 runs: from 20 s (16 atoms, 128 k-points) to 53 s (32 atoms, 64 k-points) on 16 vCPUs, summing to 12 min.", "r²SCAN DFPT permittivity and Born charges with their ground state (8 atoms, 100 k-points, further k-points of its own for the field's response): 58 s on 4 vCPUs (Intel Xeon).", "phonopy, phonon spectrum and thermal properties from given force constants (8 atoms): 2 s on 4 vCPUs (Intel Xeon).", "phonopy, phonon density of states from given force constants (8 atoms): 1 s on 4 vCPUs (Intel Xeon).", "phonopy, phonon dispersion from given force constants (8 atoms): 2 s on 4 vCPUs (Intel Xeon).", "Together these used 3.6 vCPU-hours."]}}